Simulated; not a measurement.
{"formula": "C11H9Cl2NO2", "space_group": "P-1", "property": "orbital make-up of the electronic states", "method": {"name": "r²SCAN+rVV10, with Löwdin's projections of the states", "program": "our DFT code", "known_error": "In our tests on 61 crystals, our DFT code and VASP agreed within 0.05 eV on a centre and 1 point on a share nine times in ten, but another choice of orbitals often changes a share by 10 to 60% of itself, and typically moves a centre by 0.1 eV, or by 0.3 for an early metal's d and 0.7 for a metal's p."}, "notes": ["Our DFT code projects the states on free atoms' orbitals, made orthogonal by Löwdin's method, and our own script averages over energy, so counts and shares are approximate.", "A shell's centre is the mean energy of the middle 80% of its filled states, over all its element's atoms, and its marks are the means around their 10% and 90% points. Its count includes its share of the bonds, so a formally empty shell has one too.", "What a shell has below the lowest energy that is counted, as in the 2s bands of N, O and F, is left out, so its count can be short.", "Energies are from the valence-band top, and states are counted down to −12 eV. A shell may have gaps between its marks, so its centre is a mean and needn't be a level. Weight in a distant band can pull a mark far out, and the centre too.", "The shares of the highest filled and the lowest empty state are means over any states that are degenerate with them. Those within 0.3 eV can differ, since a flatter band nearby can outweigh that state.", "The rest of the states lies in shells that aren't named, such as most elements' outer s, or in no orbital, as between the atoms.", "The remaining notes are on the crystal's structure and ground state.", "In a crystal of molecules, the gap in r²SCAN+rVV10 was typically 35 to 45% narrower than by G₀W₀ in our tests."], "values": {"filled_shells": {"C 2p": {"electrons_per_atom": 2.7, "centre_eV": -4.71, "lower_mark_eV": -9.4, "upper_mark_eV": -1.0}, "H 1s": {"electrons_per_atom": 0.7, "centre_eV": -5.71, "lower_mark_eV": -9.7, "upper_mark_eV": -2.4}, "O 2p": {"electrons_per_atom": 4.4, "centre_eV": -3.91, "lower_mark_eV": -7.9, "upper_mark_eV": -0.8}, "N 2p": {"electrons_per_atom": 3.2, "centre_eV": -3.82, "lower_mark_eV": -9.1, "upper_mark_eV": -0.7}, "Cl 3p": {"electrons_per_atom": 5.1, "centre_eV": -3.15, "lower_mark_eV": -6.4, "upper_mark_eV": -1.3}}, "shares_within_0.3_eV_of_the_valence_band_top_percent": {"C 2p": 54, "Cl 3p": 18, "N 2p": 15, "O 2p": 12, "the rest": 1}, "shares_within_0.3_eV_of_the_conduction_band_bottom_percent": {"C 2p": 66, "N 2p": 23, "Cl 3p": 3, "O 2p": 3, "the rest": 5}, "shares_of_the_highest_filled_state_percent": {"C 2p": 56, "Cl 3p": 18, "N 2p": 17, "O 2p": 9, "the rest": 1}, "shares_of_the_lowest_empty_state_percent": {"C 2p": 69, "N 2p": 21, "Cl 3p": 2, "O 2p": 2, "H 1s": 1, "the rest": 5}}, "structure": {"cell": {"a": 6.4, "b": 7.38, "c": 11.879, "alpha": 95.75, "beta": 100.51, "gamma": 102.67}, "sites": [["C", "2i", 0.0183, 0.3638, 0.3118], ["C", "2i", 0.0267, 0.7234, 0.5927], ["C", "2i", 0.108, 0.2568, 0.9438], ["C", "2i", 0.1412, 0.0675, 0.9134], ["C", "2i", 0.1559, 0.6576, 0.7832], ["C", "2i", 0.2158, 0.2186, 0.8422], ["C", "2i", 0.2342, 0.8291, 0.5916], ["C", "2i", 0.2376, 0.4692, 0.3096], ["C", "2i", 0.3639, 0.7616, 0.7841], ["C", "2i", 0.4, 0.8475, 0.6882], ["C", "2i", 0.4521, 0.2992, 0.8625], ["H", "2i", 0.0005, 0.9564, 0.8707], ["H", "2i", 0.0551, 0.7204, 0.0788], ["H", "2i", 0.1253, 0.5934, 0.8585], ["H", "2i", 0.1227, 0.2134, 0.7557], ["H", "2i", 0.2146, 0.3477, 0.019], ["H", "2i", 0.2647, 0.897, 0.5176], ["H", "2i", 0.2699, 0.023, 0.968], ["H", "2i", 0.3695, 0.4841, 0.3847], ["H", "2i", 0.4941, 0.7778, 0.8594], ["O", "2i", 0.4152, 0.6937, 0.0499], ["O", "2i", 0.4961, 0.6296, 0.2345], ["N", "2i", 0.2727, 0.5395, 0.2185], ["Cl", "2i", 0.1766, 0.2973, 0.53], ["Cl", "2i", 0.3418, 0.015, 0.31]], "relaxed_in": "r²SCAN+rVV10", "starting_structure": "a measured one from the Crystallography Open Database"}, "ground_state": {"method": "r²SCAN+rVV10", "program": "our DFT code", "energy_above_hull_meV_per_atom": 382, "magnetic_order": "none"}, "run_times": {"this_property": ["Our DFT code, r²SCAN+rVV10 single point with density of states (50 atoms, 48 k-points, 360-point k-mesh for the density of states): 96 s on 16 vCPUs (AMD EPYC)."]}}